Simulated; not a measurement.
{"formula": "Hf5Fe6Al", "space_group": "Immm", "property": "electric field gradients and quadrupole couplings", "method": {"name": "r²SCAN", "program": "dft", "known_error": "In our tests on 74 crystals, 83 quadrupole couplings of various elements lay typically 10% from the measured ones, and within 25% four times in five, though small ones can be far off."}, "notes": ["The gradients are for atoms at rest. Vzz is the tensor's principal value of largest size. A coupling is the size of eQVzz/h, for the isotope's tabulated quadrupole moment Q (Stone, IAEA, INDC(NDS)-0833, 2021). A site's number counts its element's sites in the structure's order.", "Spin–orbit coupling is left out, which can move the gradients at and beside Hf. In our tests it moved some heavy elements' by next to nothing, and Bi's in Bi₂Se₃ by over half.", "The remaining notes are on the crystal's structure and ground state.", "r²SCAN puts the magnetic metals Cr, Fe and Co too low in energy beside many of their compounds, so one that has been made can seem unstable, most of all where that element is among its competing phases."], "structure": {"cell": {"a": 4.341, "b": 6.168, "c": 13.073}, "sites": [["Hf", "2a", 0, 0, 0], ["Hf", "4i", 0, 0, 0.3417], ["Hf", "4j", 0.5, 0, 0.169], ["Fe", "4h", 0, 0.2523, 0.5], ["Fe", "8l", 0, 0.2499, 0.1663], ["Al", "2d", 0.5, 0, 0.5]], "relaxed_in": "r²SCAN", "starting_structure": "a guess, made by putting other elements into a known structure and scaling its cell"}, "values": {"sites": {"Hf1": {"Vzz_1e21_V_per_m2": 4.73, "asymmetry": 0.68, "isotope": "177Hf", "quadrupole_coupling_size_MHz": 385, "highest_NQR_line_MHz": 78.5}, "Hf2": {"Vzz_1e21_V_per_m2": -1.09, "asymmetry": 0.51, "isotope": "177Hf", "quadrupole_coupling_size_MHz": 88.4, "highest_NQR_line_MHz": 18.4}, "Hf3": {"Vzz_1e21_V_per_m2": -1.32, "asymmetry": 0.2, "isotope": "177Hf", "quadrupole_coupling_size_MHz": 108, "highest_NQR_line_MHz": 23.0}, "Fe1": {"Vzz_1e21_V_per_m2": -0.98, "asymmetry": 0.8}, "Fe2": {"Vzz_1e21_V_per_m2": -0.77, "asymmetry": 0.02}, "Al": {"Vzz_1e21_V_per_m2": -0.18, "asymmetry": 0.79, "Vzz_axis": "along a", "isotope": "27Al", "quadrupole_coupling_size_MHz": 0.637, "highest_NQR_line_MHz": 0.174}}}, "ground_state": {"method": "r²SCAN", "program": "dft", "energy_above_hull_meV_per_atom": 143, "magnetic_order": "none"}, "notes_on_the_results": {"notes": ["By Löwdin's projections, Al's p orbital along the axis of Vzz holds 0.85 electrons, and the two across it 0.85 each on average. These counts move charge from anions to cations, so they compare only between sites with like neighbours, and to about 0.03 electron. In our tests an imbalance of under 0.2 electron followed the gradient poorly.", "At Hf1, Hf2, Hf3, Fe1 and Fe2, a coarser mesh of k-points may change the gradient by up to a quarter, or by 0.04 × 10²¹ V/m² where it is small."]}, "run_times": {"this_property": ["r²SCAN single point with electric field gradients (12 atoms, 1,125 k-points): 35 s on 16 vCPUs (Intel Xeon).", "r²SCAN single point with electric field gradients (12 atoms, 480 k-points): 60 s on 4 vCPUs (Intel Xeon).", "r²SCAN single point (12 atoms, 480 k-points): 74 s on 4 vCPUs (Intel Xeon).", "Together these used 18 vCPU-minutes."]}}